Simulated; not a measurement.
{"formula": "Sr2ThHfP4", "space_group": "P2/m", "property": "optical response and colour of a metal", "method": {"name": "r²SCAN+rVV10", "program": "dft", "known_error": "In our tests on 21 metals, its reflectance near 633 nm missed the measured one by 4 percentage points in the median, but by 19 to 28 in copper, TiN and AuAl₂, and in an earlier test by 38 in VN."}, "notes": ["The spectrum is that of independent particles, without local fields or spin–orbit coupling. The free electrons' damping isn't calculated, but taken as 0.1 eV. The transitions between bands are smeared by 0.1 eV, and their lifetimes, which would smooth peaks and dips, are left out.", "A reflectance is a flat surface's at normal incidence, and the colour is that of its mirror reflection in daylight. They and ε are means over polarisations. The film is free-standing and has that mean ε, and the sunlight is AM1.5G. The sphere is far smaller than the wavelength, and a value for a range is a mean over photon energy. The dip is the lowest clear local minimum from 390 to 750 nm, and its place is only rough."], "caution": "Some of these results are doubtful; see the notes after them.", "structure": {"cell": {"a": 7.063, "b": 4.088, "c": 7.32, "beta": 108.67}, "sites": [["Sr", "1a", 0, 0, 0], ["Sr", "1e", 0.5, 0.5, 0], ["Th", "1f", 0, 0.5, 0.5], ["Hf", "1g", 0.5, 0, 0.5], ["P", "2m", 0.2579, 0, 0.72], ["P", "2n", 0.278, 0.5, 0.2875]], "relaxed_in": "r²SCAN+rVV10", "starting_structure": "a calculated one from the Alexandria database"}, "values": {"unscreened_plasma_energy_of_free_electrons_eV": null, "polarisation_of_plasmon_and_onset": "none, as they are those of the mean ε", "lowest_plasmon_eV": null, "interband_onset_eV": 0.38, "reflectance_percent": {"450 nm": 31, "550 nm": 39, "633 nm": 40, "650 nm": 40}, "permittivity_at_633_nm": {"ε1": 9.6, "ε2": 12}, "dip_in_reflectance": {"wavelength_nm": 420, "reflectance_percent": 28}, "interband_ε2": {"0.5 eV": 1.8, "0.75 eV": 3.6, "1 eV": 7.2, "1.25 eV": 8.9, "1.5 eV": 9.1, "2 eV": 12, "3 eV": 6.4, "5 eV": 8.3}, "colour_CIELAB": {"L*": 68, "a*": -2, "b*": 10, "C*": 10}, "sunlight_absorbed_by_an_opaque_piece_percent": 63, "daylight_through_a_10_nm_film_percent": 37, "width_of_hyperbolic_range_eV": 0.0, "absorption_of_a_small_sphere_in_water_um2_per_um3": {"400 to 700 nm": 13, "700 to 1350 nm": 3.3}, "mean_interband_ε2_from_800_to_2500_nm": 6.4}, "ground_state": {"method": "r²SCAN+rVV10", "program": "dft", "energy_above_hull_meV_per_atom": 43, "magnetic_order": "none"}, "notes_on_the_results": {"notes": ["In this method it is a semimetal, whose few free carriers depend on how the Fermi level is smeared. Their plasma energy comes out about 0.2 eV, which is too rough to count as a value, and the plasmon gets none either.", "Up to 8 eV, the mean ε₂ of the transitions between bands has local peaks of 12 at 2.0 eV and 8.9 at 3.7 eV. It first reaches 1 at 0.38 eV.", "At 633 nm, by axis, ε is 9.2 + 8.1i at 38° from c, 9.7 + 15i along b and 9.8 + 13i at 19° from a. Depending on the polarisation, the reflectance runs from 33 to 44%, a contrast of 11 points.", "Between 0.5 and 5 eV, a small sphere of it in water absorbs with its most prominent peak at 2.76 eV, where its cross-section for each volume is 18 μm² per μm³ and ε is 3.7 + 7.4i for the polarisation that absorbs most. By 5 eV that cross-section has risen further, to 40. The sphere's plasmon needs ε₁ near −3.5 and a small ε₂.", "From 6.02 eV to 7.04 eV, ε₁ is negative for one polarisation and positive for another. But to count as hyperbolic it has to be larger in size than ε₂ in both, and no such range is 0.05 eV wide. Within that stretch it comes nearest at 6.73 eV, where ε is −1.6 + 6.5i at 11° from a and 1.9 + 8.1i at 30° from c.", "The remaining notes are on the crystal's structure and ground state.", "The ground state's bands, in r²SCAN+rVV10, touch or overlap only slightly, and that functional can close a real gap."]}, "run_times": {"this_property": ["r²SCAN+rVV10 single point with independent-particle optics (8 atoms, 324 k-points, 162-point k-mesh for the optics, 122 bands, k·p interpolation between the k-points): 44 s on 16 vCPUs (Intel Xeon)."]}}